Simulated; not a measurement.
{"formula": "MnVSe4", "space_group": "C2/m", "property": "one free layer's structure and bands, and the energy to peel it off the crystal", "method": {"name": "r²SCAN+rVV10", "program": "our DFT code", "known_error": "Layers with moments or a Hubbard U are all but untested against measurement, and in our tests of r²SCAN+rVV10 on others its exfoliation energies lay within the wide scatter of measurements for three crystals and 35% under the one measurement for a fourth, and of gapless layers only graphene has been compared, whose work function it put 0.3 eV too low."}, "notes": ["The layer's values leave out spin–orbit coupling.", "The free layer keeps the order of spins that it has within the crystal, and no other was tried.", "r²SCAN can give a metal moments that the real one lacks, so the layer's may be false, and so may the bands that it has with them.", "The shortest contact between the crystal's layers is Se–Se.", "The layer was relaxed with about 14 Å of vacuum between its images, keeping its symmetry, and wasn't tested for distortions or unstable vibrations. Its cell is converged to about 0.3% by its stress, with any steps made between relaxations in fixed cells.", "The space group and the ground state are the bulk crystal's, as are the sizes of the errors in the later notes, though their warnings about the method hold for the layer too.", "The remaining notes are on the crystal's structure and ground state.", "Without a U, r²SCAN+rVV10 can turn an insulating sulfide or selenide with moments into a metal, as r²SCAN did GaV₄S₈ in our tests, though most such metals had no gap in HSE06 either.", "r²SCAN+rVV10 can give a metal moments that are too large, or that the real one lacks, and can choose the wrong order."], "values": {"exfoliation_energy_meV_per_Å2": 23.0, "exfoliation_energy_meV_per_atom": 82, "layer_band_gap_eV": 0.0, "layer_states_at_fermi_level_per_eV_per_atom": 0.23, "layer_work_function_eV": 5.57, "layer_magnetic_order": "ferromagnetic", "layer_net_moment_μB_per_formula_unit": 4.18, "layer_thickness_between_outermost_nuclei_Å": 2.97, "layer_strain_when_freed_percent": -1.2, "layer_spacing_in_the_crystal_Å": 5.82, "shortest_contact_between_layers_Å": 3.54}, "structure": {"free_layer": {"layer_group_in_its_standard_setting": "p2/m11", "cell": {"a": 3.421, "b": 6.094, "gamma": 90.0}, "columns": ["element", "x", "y", "height_Å", "moment_within_its_sphere_μB"], "atoms": [["Mn", 0.0, 0.0, 0.0, 3.25], ["V", 0.5, 0.5, 0.0, 1.4], ["Se", 0.0, 0.6716, -1.483, -0.17], ["Se", 0.5, 0.1639, -1.467, -0.14], ["Se", 0.5, 0.8361, 1.467, -0.14], ["Se", 0.0, 0.3284, 1.483, -0.17]], "relaxed_in": "r²SCAN+rVV10"}, "bulk_crystal": {"cell": {"a": 13.204, "b": 3.461, "c": 6.166, "beta": 118.14}, "sites": [["Mn", "2a", 0, 0, 0], ["V", "2d", 0, 0.5, 0.5], ["Se", "4i", 0.1247, 0, 0.455], ["Se", "4i", 0.376, 0, 0.04]], "relaxed_in": "r²SCAN+rVV10", "starting_structure": "a calculated one from the Alexandria database"}}, "ground_state": {"method": "r²SCAN+rVV10", "program": "our DFT code", "energy_above_hull_meV_per_atom": 6, "magnetic_order": "ferromagnetic"}, "repeats": [{"of": "the peeling of one layer", "report": ["VASP repeated the free layer in r²SCAN+rVV10, with its atoms where our DFT code left them, and our DFT code's figures are in brackets: it has no gap either, its highest filled level lies 5.57 eV below the vacuum's (5.57), its net moment is 20.0 μB per nm² (20.0) and the exfoliation energy is 22.4 meV/Å² (23.0)."]}], "run_times": {"this_property": ["Our DFT code, r²SCAN+rVV10 single point, 11 runs (6 atoms, spin-polarised): from 12 s (144 k-points, cell with vacuum) to 71 s (1,728 k-points) on 16 vCPUs (AMD EPYC), summing to 9.2 min.", "Our DFT code, r²SCAN+rVV10 relaxation in a fixed cell, 4 runs (6 atoms, 144 k-points, spin-polarised, cell with vacuum, 4 steps): 16 to 22 s each on 16 vCPUs (AMD EPYC), summing to 71 s.", "Our DFT code, r²SCAN+rVV10 single point with band energies (6 atoms, 144 k-points, bands at 182 k-points, spin-polarised, cell with vacuum): 21 s on 16 vCPUs (AMD EPYC).", "Together these used 2.9 vCPU-hours."]}}